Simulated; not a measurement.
{"material": "Mo₀.₂₅W₀.₇₅Se₂ on WSSe", "family": "stacked monolayers of transition-metal dichalcogenides", "design": {"first": "WSSe", "second": "Mo0.25W0.75Se2"}, "what": "The band offsets of one monolayer on another. The barrier for an electron is the second sheet's conduction edge less the first's, and for a hole the first's valence edge less the second's. Where a sheet's two faces are of different elements, the one named last faces the other sheet. A polar sheet's free structure may be given either way up. No sheet's stability was tested. Structures are Cartesian, in Å.", "method": "Each free sheet is relaxed in r²SCAN+rVV10 within its structure type, after a rough relaxation in PBEsol. Its band edges against the vacuum are HSE06's, with r²SCAN's shift by spin–orbit coupling. A slightly strained common cell, relaxed in r²SCAN+rVV10, adds the dipole that joining makes. It stands for a twisted or incommensurate stack, on which the spacing and binding depend. The sheets' mixing of states and screening of each other are left out, as are excitons, and an alloy is one ordered cell. All is in VASP, without spin polarisation.", "check_against_measurements": {"summary": "Five measured barriers for electrons, all between dichalcogenides of Mo, W or Pt, were missed by 0.07 eV on average, and the difference between two that share a sheet by 0.13 eV, against 0.29 for predicting no change. Three are differences of excitons' energies that neglect their binding, so are probably too small (Baranowski 2017, Catanzaro 2023, Zhao 2024), one is converted from a valence offset (Li 2021, with Goryca 2019's gaps), and the only one from tunnelling spectra was missed by 0.26 eV (Zhang 2025). No polar sheet, no sheet of Zr, Hf or Pd, and no gap or binding energy was checked.", "properties": {"barrier for electrons": {"bar": "missed, with only five measured junctions and four independent changes, where it asks for six of each (their error in a change was 0.13 eV, against 0.29 for predicting none)", "least_change_taken_as_resolved": "0.3 eV"}}, "failed": {"barrier for holes": "an error in a change of 1.12 eV, against a bar of 0.35 and 1.07 for predicting no change, mostly through three doubtful measurements among nine"}}, "caution": "Some of these results are doubtful; see the notes after them.", "first": {"name": "WSSe", "formula": "WSeS", "structure_type": "trigonal prisms, like MoS₂", "edges_against_the_facing_vacuum_eV": {"r2SCAN": {"valence": -5.272, "conduction": -3.432}, "HSE06": {"valence": -5.459, "conduction": -3.272}, "HSE06_with_spin_orbit_shift": {"valence": -5.229, "conduction": -3.325}}, "edges_in_this_cell's_zone": ["K", "K"], "gap_eV": 1.904, "least_direct_gap_eV": 1.904, "vacuum_rise_from_far_to_facing_side_eV": -0.709, "before_relaxing": {"symbols": ["S", "W", "Se"], "cell": [[3.1702, 0.0, 0.0], [-1.5851, 2.745474, 0.0], [0.0, 0.0, 17.387262]], "positions": [[0.0, 1.830316, 7.0], [0.0, 0.0, 8.583144], [0.0, 1.830316, 10.387262]]}, "relaxed": {"symbols": ["S", "W", "Se"], "cell": [[3.237731, 0.0, 0.0], [-1.618866, 2.803957, 0.0], [0.0, 0.0, 17.230382]], "positions": [[-0.0, 1.869305, 7.0], [-0.0, 0.0, 8.529773], [-0.0, 1.869305, 10.230382]]}}, "second": {"name": "Mo0.25W0.75Se2", "formula": "MoW3Se8", "structure_type": "trigonal prisms, with the metals ordered in a 2×2 cell", "edges_against_the_facing_vacuum_eV": {"r2SCAN": {"valence": -5.37, "conduction": -3.743}, "HSE06": {"valence": -5.562, "conduction": -3.591}, "HSE06_with_spin_orbit_shift": {"valence": -5.36, "conduction": -3.618}}, "edges_in_this_cell's_zone": ["K", "K"], "gap_eV": 1.741, "least_direct_gap_eV": 1.741, "vacuum_rise_from_far_to_facing_side_eV": -0.0, "before_relaxing": {"symbols": ["Se", "Mo", "Se", "Se", "W", "Se", "Se", "W", "Se", "Se", "W", "Se"], "cell": [[6.7072, 0.0, 0.0], [-3.3536, 5.808606, 0.0], [0.0, 0.0, 17.349461]], "positions": [[-0.0, 1.936202, 7.0], [0.0, 0.0, 8.674731], [-0.0, 1.936202, 10.349461], [-1.6768, 4.840505, 7.0], [-1.6768, 2.904303, 8.674731], [-1.6768, 4.840505, 10.349461], [3.3536, 1.936202, 7.0], [3.3536, 0.0, 8.674731], [3.3536, 1.936202, 10.349461], [1.6768, 4.840505, 7.0], [1.6768, 2.904303, 8.674731], [1.6768, 4.840505, 10.349461]]}, "relaxed": {"symbols": ["Se", "Mo", "Se", "Se", "W", "Se", "Se", "W", "Se", "Se", "W", "Se"], "cell": [[6.612208, 0.0, 0.0], [-3.306104, 5.72634, 0.0], [0.0, 0.0, 17.330514]], "positions": [[-0.0, 1.909514, 7.0], [-0.0, 0.0, 8.665257], [-0.0, 1.909514, 10.330514], [-1.652416, 4.771583, 7.0], [-1.647469, 2.866394, 8.665257], [-1.652416, 4.771583, 10.330514], [3.306104, 1.90878, 7.003111], [-0.0, 5.719893, 8.665257], [3.306104, 1.90878, 10.327403], [1.652416, 4.771583, 7.0], [1.647469, 2.866394, 8.665257], [1.652416, 4.771583, 10.330514]]}}, "alignment": "type II, with electrons in Mo₀.₂₅W₀.₇₅Se₂ and holes in WSSe, 1.64 eV apart", "barriers_from_first_into_second_eV": {"electron": -0.265, "hole": 0.102}, "stack": {"principal_strains": [[-0.0094, -0.0094], [0.0097, 0.0097]], "spacing_A": 3.533, "rigid_binding_meV_per_A2": 17.7, "rise_of_second_sheet_by_the_dipole_eV": 0.028, "before_relaxing": {"symbols": ["S", "W", "Se", "S", "W", "Se", "S", "W", "Se", "S", "W", "Se", "S", "W", "Se", "S", "W", "Se", "S", "W", "Se", "S", "W", "Se", "S", "W", "Se", "S", "W", "Se", "S", "W", "Se", "S", "W", "Se", "S", "W", "Se", "Se", "Mo", "Se", "Se", "W", "Se", "Se", "W", "Se", "Se", "W", "Se", "Se", "Mo", "Se", "Se", "W", "Se", "Se", "W", "Se", "Se", "W", "Se", "Se", "Mo", "Se", "Se", "W", "Se", "Se", "W", "Se", "Se", "W", "Se"], "cell": [[11.563771, 0.0, 0.0], [-5.781885, 10.014519, 0.0], [0.0, 0.0, 23.836896]], "positions": [[-1.334281, 7.960258, 7.0], [-2.668562, 9.244171, 8.529773], [-1.334281, 7.960258, 10.230382], [1.779042, 7.189911, 7.0], [0.444761, 8.473824, 8.529773], [1.779042, 7.189911, 10.230382], [4.892365, 6.419563, 7.0], [3.558084, 7.703476, 8.529773], [4.892365, 6.419563, 10.230382], [8.005688, 5.649215, 7.0], [6.671407, 6.933128, 8.529773], [8.005688, 5.649215, 10.230382], [-0.44476, 4.878868, 7.0], [-1.779041, 6.162781, 8.529773], [-0.44476, 4.878868, 10.230382], [2.668563, 4.10852, 7.0], [1.334282, 5.392433, 8.529773], [2.668563, 4.10852, 10.230382], [5.781886, 3.338172, 7.0], [4.447605, 4.622086, 8.529773], [5.781886, 3.338172, 10.230382], [8.895209, 2.567825, 7.0], [7.560928, 3.851738, 8.529773], [8.895209, 2.567825, 10.230382], [0.444761, 1.797477, 7.0], [-0.889521, 3.08139, 8.529773], [0.444761, 1.797477, 10.230382], [3.558084, 1.02713, 7.0], [2.223802, 2.311043, 8.529773], [3.558084, 1.02713, 10.230382], [6.671407, 0.256782, 7.0], [5.337125, 1.540695, 8.529773], [6.671407, 0.256782, 10.230382], [4.002845, 9.500953, 7.0], [8.450448, 0.770348, 8.529773], [4.002845, 9.500953, 10.230382], [-4.447604, 8.730606, 7.0], [0.0, 0.0, 8.529773], [-4.447604, 8.730606, 10.230382], [1.274019, 5.176618, 16.836896], [0.31, 6.846346, 15.171639], [1.274019, 5.176618, 13.506382], [4.163849, 3.508173, 16.836896], [3.197689, 5.171622, 15.171639], [4.163849, 3.508173, 13.506382], [-1.617295, 3.508173, 16.833785], [3.197688, 1.844724, 15.171639], [-1.617295, 3.508173, 13.509493], [1.274019, 1.839728, 16.836896], [0.31651, 3.508172, 15.171639], [1.274019, 1.839728, 13.506382], [7.055904, 1.838445, 16.836896], [6.091886, 3.508173, 15.171639], [7.055904, 1.838445, 13.506382], [9.945735, 0.17, 16.836896], [8.979574, 1.833449, 15.171639], [9.945735, 0.17, 13.506382], [4.16459, 0.17, 16.833785], [3.197689, 8.52107, 15.171639], [4.16459, 0.17, 13.509493], [1.274019, 8.516074, 16.836896], [6.098395, 0.169999, 15.171639], [1.274019, 8.516074, 13.506382], [-4.507867, 8.514791, 16.836896], [0.31, 0.17, 15.171639], [-4.507867, 8.514791, 13.506382], [-1.618036, 6.846346, 16.836896], [-2.584197, 8.509795, 15.171639], [-1.618036, 6.846346, 13.506382], [4.164591, 6.846346, 16.833785], [-2.584197, 5.182897, 15.171639], [4.164591, 6.846346, 13.509493], [7.055905, 5.177901, 16.836896], [6.098396, 6.846345, 15.171639], [7.055905, 5.177901, 13.506382]]}, "relaxed": {"symbols": ["S", "W", "Se", "S", "W", "Se", "S", "W", "Se", "S", "W", "Se", "S", "W", "Se", "S", "W", "Se", "S", "W", "Se", "S", "W", "Se", "S", "W", "Se", "S", "W", "Se", "S", "W", "Se", "S", "W", "Se", "S", "W", "Se", "Se", "Mo", "Se", "Se", "W", "Se", "Se", "W", "Se", "Se", "W", "Se", "Se", "Mo", "Se", "Se", "W", "Se", "Se", "W", "Se", "Se", "W", "Se", "Se", "Mo", "Se", "Se", "W", "Se", "Se", "W", "Se", "Se", "W", "Se"], "cell": [[11.563771, 0.0, 0.0], [-5.781885, 10.014519, 0.0], [0.0, 0.0, 24.096943]], "positions": [[-1.333652, 7.960761, 7.002031], [-2.668035, 9.245821, 8.54029], [-1.333123, 7.964584, 10.255162], [1.778974, 7.189456, 7.002392], [0.445994, 8.474459, 8.543264], [1.780949, 7.186776, 10.257203], [4.891463, 6.419606, 7.000764], [3.558416, 7.701733, 8.540768], [4.896839, 6.417554, 10.251838], [8.006242, 5.650309, 7.00123], [6.672625, 6.932749, 8.539542], [8.010275, 5.651684, 10.254593], [-0.444939, 4.878937, 7.002558], [-1.778041, 6.164007, 8.542299], [-0.445707, 4.879285, 10.258342], [2.667417, 4.10771, 7.001823], [1.334387, 5.391263, 8.543306], [2.667195, 4.108663, 10.258001], [5.782469, 3.337852, 7.002833], [4.447233, 4.621416, 8.542706], [5.78324, 3.338707, 10.258088], [8.89601, 2.568333, 7.001751], [7.56254, 3.85209, 8.54344], [8.894229, 2.565657, 10.257202], [0.444613, 1.797802, 7.000924], [-0.890816, 3.081628, 8.542223], [0.440269, 1.797837, 10.251807], [3.558304, 1.026477, 7.001247], [2.222477, 2.311849, 8.541546], [3.554659, 1.031092, 10.254393], [6.672558, 0.25628, 7.001977], [5.337118, 1.540239, 8.54373], [6.670584, 0.255649, 10.258329], [4.002156, 9.500933, 7.000732], [8.449687, 0.769775, 8.542336], [4.00124, 9.496005, 10.250471], [-4.447546, 8.730552, 7.0], [-0.001143, 8.1e-05, 8.538151], [-4.446853, 8.731993, 10.246482], [1.274495, 5.175945, 17.095287], [0.31011, 6.846055, 15.439931], [1.274561, 5.176787, 13.782286], [4.162902, 3.508249, 17.095723], [3.196169, 5.170395, 15.439867], [4.163638, 3.507639, 13.783787], [-1.61705, 3.508281, 17.091627], [3.199223, 1.845223, 15.441355], [-1.616393, 3.508626, 13.788411], [1.27483, 1.84069, 17.096217], [0.31799, 3.509304, 15.440134], [1.279866, 1.840778, 13.788943], [7.0565, 1.837735, 17.095752], [6.091225, 3.507487, 15.441731], [7.055826, 1.839156, 13.783232], [9.945084, 0.170276, 17.096416], [8.978564, 1.834215, 15.441], [9.945465, 0.174962, 13.79054], [4.164736, 0.169533, 17.092065], [3.196104, 8.523182, 15.441455], [4.167173, 0.167016, 13.790993], [1.274502, 8.516552, 17.095634], [6.099916, 0.170441, 15.441116], [1.272846, 8.519149, 13.784175], [-4.50721, 8.513887, 17.096943], [0.310728, 0.170989, 15.443448], [-4.508482, 8.512065, 13.794415], [-1.618592, 6.845976, 17.095733], [-2.583563, 8.507413, 15.4418], [-1.620486, 6.842028, 13.785433], [4.164153, 6.846262, 17.092252], [-2.585224, 5.182738, 15.440616], [4.160234, 6.849011, 13.79272], [7.056336, 5.17854, 17.096126], [6.097716, 6.845331, 15.442704], [7.051826, 5.175936, 13.787003]]}}, "notes_on_the_results": {"warnings": ["One barrier is too near zero for this method to settle the type of alignment."]}, "run_times": ["r²SCAN+rVV10 relaxation of a free sheet in VASP, on 10×10 k-points (3 atoms): 328 s on 16 vCPUs (Intel Xeon).", "r²SCAN and HSE06 bands of a free sheet in VASP, on 18×18 k-points (3 atoms): 591 s on 16 vCPUs (AMD EPYC).", "r²SCAN bands of a free sheet with spin–orbit coupling in VASP, on 36×36 k-points (3 atoms): 524 s on 16 vCPUs (AMD EPYC).", "r²SCAN+rVV10 relaxation of a free sheet in VASP, on 5×5 k-points (12 atoms): 1,247 s on 16 vCPUs (Intel Xeon).", "r²SCAN and HSE06 bands of a free sheet in VASP, on 6×6 k-points (12 atoms): 261 s on 60 vCPUs (Intel Xeon).", "r²SCAN bands of a free sheet with spin–orbit coupling in VASP, on 6×6 k-points (12 atoms): 199 s on 60 vCPUs (Intel Xeon).", "r²SCAN+rVV10 search for the stack's spacing in VASP, on 2×2 k-points (75 atoms): 12,910 s on 60 vCPUs (AMD EPYC).", "r²SCAN+rVV10 relaxation of the stack in VASP, on 2×2 k-points (75 atoms): 8,212 s on 60 vCPUs (AMD EPYC).", "r²SCAN+rVV10 energy and dipole of the stack in VASP, on 2×2 k-points (75 atoms): 435 s on 60 vCPUs (Intel Xeon).", "r²SCAN+rVV10 energy and dipole of the stack's lower sheet in VASP, on 2×2 k-points (39 atoms): 2,224 s on 60 vCPUs (AMD EPYC).", "r²SCAN+rVV10 energy and dipole of the stack's upper sheet in VASP, on 2×2 k-points (36 atoms): 321 s on 60 vCPUs (Intel Xeon)."]}